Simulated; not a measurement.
{"formula": "Hf3Cu4Si6", "space_group": "I4/mmm", "property": "plasma frequency and Fermi velocity", "method": {"name": "r²SCAN", "program": "The DFT code and BoltzTraP2 26.3.1", "known_error": "In our tests on 28 metals, its plasma frequencies missed the measured ones by 13% in the median and were mostly too high, most of all in the magnets Fe and FeSn, at 1.7 and 2.6 times the measured."}, "notes": ["BoltzTraP2 interpolated the bands from 1872 irreducible k-points. The sums over the Fermi surface are at 300 K, without spin–orbit coupling. The plasma frequency is Drude's, unscreened. All electrons are taken to have one mean free path λ, which isn't calculated. Correlations that make electrons heavier are left out."], "values": {"plasma_frequency_eV": 3.76, "rms_fermi_velocity_1e5_m_per_s": 6.27, "resistivity_times_mean_free_path_1e-16_ohm_m2": 22.8, "lowest_plasma_frequency_eV": 2.45, "highest_plasma_frequency_eV": 4.26, "resistivity_times_mean_free_path_along_best_axis_1e-16_ohm_m2": 18.3, "resistivity_times_mean_free_path_along_worst_axis_1e-16_ohm_m2": 45.5}, "structure": {"cell": {"a": 3.683, "c": 27.997}, "sites": [["Hf", "2a", 0, 0, 0], ["Hf", "4e", 0, 0, 0.3248], ["Cu", "8g", 0, 0.5, 0.0907], ["Si", "4d", 0, 0.5, 0.25], ["Si", "4e", 0, 0, 0.1466], ["Si", "4e", 0, 0, 0.4592]], "relaxed_in": "r²SCAN", "starting_structure": "a calculated one, made by putting other elements into a structure from the Materials Project or the Crystallography Open Database and relaxing it with the learned potential PET-OMat"}, "ground_state": {"method": "r²SCAN", "program": "dft", "energy_above_hull_meV_per_atom": 0, "magnetic_order": "none"}, "notes_on_the_results": {"notes": ["The plasma frequency is 4.26 eV in the ab plane and 2.45 along c, with a root mean square of 3.76. On their own k-mesh, these sums have 0.20 states per eV and atom at the Fermi level.", "The resistivity times λ is 18.3 × 10⁻¹⁶ Ω m² in the ab plane and 45.5 along c, with a harmonic mean of 22.8."]}, "run_times": {"this_property": ["r²SCAN single point with band energies (13 atoms, 256 k-points, bands at 51 k-points): 20 s on 4 vCPUs (AMD EPYC).", "r²SCAN single point with band energies, 9 runs (13 atoms, 256 k-points): from 12 s (bands at 132 k-points) to 38 s (bands at 936 k-points) on 16 vCPUs (AMD EPYC), summing to 3.8 min.", "BoltzTraP2, band interpolation and Boltzmann transport, 5 runs (13 atoms, 4 bands): from 4 s (51 irreducible k-points) to 29 s (1,872 irreducible k-points) on 4 vCPUs (AMD EPYC), summing to 49 s.", "Together these used 65 vCPU-minutes."]}}